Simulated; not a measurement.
{"formula": "Ta2Ni5", "space_group": "Ibam", "property": "optical response and colour of a metal", "method": {"name": "r²SCAN", "program": "dft", "known_error": "In our tests on 21 metals, its reflectance near 633 nm missed the measured one by 4 percentage points in the median, but by 19 to 28 in copper, TiN and AuAl₂, and in an earlier test by 38 in VN."}, "notes": ["The spectrum is that of independent particles, without local fields or spin–orbit coupling. The free electrons' damping isn't calculated, but taken as 0.1 eV. The transitions between bands are smeared by 0.1 eV, and their lifetimes, which would smooth peaks and dips, are left out.", "A reflectance is a flat surface's at normal incidence, and the colour is that of its mirror reflection in daylight. They and ε are means over polarisations. The film is free-standing and has that mean ε, and the sunlight is AM1.5G. The sphere is far smaller than the wavelength, and a value for a range is a mean over photon energy.", "The lowest plasmon is taken as the first energy at which ε₁ rises through zero with an ε₂ under 2, or under 5 if that zero is sharp. The strongest peak of energy loss can lie far higher. Over 8 eV ε₁ often grazes zero, so the plasmon can be many eV wide, and another zero could have counted. Its energy hasn't been tested against measurement."], "values": {"unscreened_plasma_energy_of_free_electrons_eV": 2.65, "least_unscreened_plasma_energy_over_polarisations_eV": 2.24, "polarisation_of_plasmon_and_onset": "along c", "lowest_plasmon_eV": 17.16, "interband_onset_eV": null, "reflectance_percent": {"450 nm": 58, "550 nm": 60, "633 nm": 60, "650 nm": 60}, "permittivity_at_633_nm": {"ε1": 2.8, "ε2": 32}, "interband_ε2": {"0.5 eV": 64, "0.75 eV": 48, "1 eV": 49, "1.25 eV": 43, "1.5 eV": 37, "2 eV": 32, "3 eV": 21, "5 eV": 10}, "colour_CIELAB": {"L*": 82, "a*": -1, "b*": 1, "C*": 1}, "sunlight_absorbed_by_an_opaque_piece_percent": 39, "daylight_through_a_10_nm_film_percent": 14, "width_of_hyperbolic_range_eV": 0.0, "absorption_of_a_small_sphere_in_water_um2_per_um3": {"400 to 700 nm": 10, "700 to 1350 nm": 3.5}, "mean_interband_ε2_from_800_to_2500_nm": 47}, "structure": {"cell": {"a": 6.353, "b": 10.935, "c": 5.016}, "sites": [["Ta", "8j", 0.1824, 0.3988, 0], ["Ni", "4a", 0, 0, 0.25], ["Ni", "8g", 0, 0.2222, 0.25], ["Ni", "8j", 0.2223, 0.6295, 0]], "relaxed_in": "r²SCAN", "starting_structure": "a calculated one from the Alexandria database"}, "ground_state": {"method": "r²SCAN", "program": "dft", "energy_above_hull_meV_per_atom": 85, "magnetic_order": "none"}, "notes_on_the_results": {"notes": ["The free electrons' plasma energy is 2.65 eV (2.6 along a, 2.2 along b and 3.0 along c). The plasmon is given for light polarised along c, where the crystal conducts best. That polarisation's ε₁ first rises through zero at 0.72 eV, but with an ε₂ of 46 that is too damped to count as a plasmon. The lowest zero that is sharp, or has little loss, is the plasmon at 17.16 eV.", "For light polarised along c, the ε₂ of the transitions between bands is already over 1 at 0.3 eV, the lowest energy that is looked at, so no onset is given. A clear window, in which it stays under 1 just above the plasmon, is looked for only where the plasmon lies under 5 eV.", "At 633 nm, by axis, ε is 5.3 + 30i along a, −2.9 + 29i along b and 6.0 + 38i along c. Depending on the polarisation, it reflects 57% along a, 61% along b and 61% along c, a contrast of 4 points.", "The absorption of a small sphere of it in water has no strong, clear peak between 0.5 and 5 eV, but rises to 52 μm² per μm³ by 5 eV. The sphere's plasmon needs ε₁ near −3.5 and a small ε₂.", "From 1.73 eV to 2.55 eV, ε₁ is negative for one polarisation and positive for another, and that is the widest of several such stretches. But to count as hyperbolic it has to be larger in size than ε₂ in both, and no such range is 0.05 eV wide. Within that stretch it comes nearest at 2.25 eV, where ε is 4.0 + 27i along a, 0.06 + 26i along b and −5.3 + 35i along c."]}, "run_times": {"this_property": ["r²SCAN single point with independent-particle optics (14 atoms, 432 k-points, 243 bands, k·p interpolation between the k-points): 12 min on 4 vCPUs (Intel Xeon)."]}}